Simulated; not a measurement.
{"formula": "BiTeCl", "space_group": "P6_3mc", "property": "orbital make-up of the electronic states", "method": {"name": "r²SCAN+rVV10, with Löwdin's projections of the states", "program": "our DFT code", "known_error": "In our tests on 61 crystals, our DFT code and VASP agreed within 0.05 eV on a centre and 1 point on a share nine times in ten, but another choice of orbitals often changes a share by 10 to 60% of itself, and typically moves a centre by 0.1 eV, or by 0.3 for an early metal's d and 0.7 for a metal's p."}, "notes": ["Our DFT code projects the states on free atoms' orbitals, made orthogonal by Löwdin's method, and our own script averages over energy, so counts and shares are approximate.", "A shell's centre is the mean energy of the middle 80% of its filled states, over all its element's atoms, and its marks are the means around their 10% and 90% points. Its count includes its share of the bonds, so a formally empty shell has one too.", "Energies are from the valence-band top, and states are counted down to −17 eV. A shell may have gaps between its marks, so its centre is a mean and needn't be a level. Weight in a distant band can pull a mark far out, and the centre too.", "The shares of the highest filled and the lowest empty state are means over any states that are degenerate with them. Those within 0.3 eV can differ, since a flatter band nearby can outweigh that state.", "The rest of the states lies in shells that aren't named, such as most elements' outer s, or in no orbital, as between the atoms.", "These states are calculated without spin–orbit coupling, which would split Bi 6p and Te 5p, and could mix or swap the make-up of the band edges.", "The remaining notes are on the crystal's structure and ground state.", "Without spin–orbit coupling, the gap in r²SCAN+rVV10 of a compound of Pb, Bi or Po can be far wider than the real one, as it is in PbTe and Bi₂Te₃.", "With spin–orbit coupling a gap in r²SCAN+rVV10 is usually too narrow, so it needn't be nearer the real one than the gap without."], "values": {"filled_shells": {"Bi 6s": {"electrons_per_atom": 2.0, "centre_eV": -10.17, "lower_mark_eV": -12.2, "upper_mark_eV": -4.0}, "Bi 6p": {"electrons_per_atom": 2.4, "centre_eV": null, "lower_mark_eV": null, "upper_mark_eV": -0.9}, "Te 5s": {"electrons_per_atom": 1.9, "centre_eV": -10.21, "lower_mark_eV": -12.0, "upper_mark_eV": -7.1}, "Te 5p": {"electrons_per_atom": 4.2, "centre_eV": -1.71, "lower_mark_eV": -4.6, "upper_mark_eV": -0.6}, "Cl 3p": {"electrons_per_atom": 5.5, "centre_eV": -2.83, "lower_mark_eV": -4.1, "upper_mark_eV": -1.1}}, "shares_within_0.3_eV_of_the_valence_band_top_percent": {"Te 5p": 62, "Bi 6p": 13, "Cl 3p": 12, "Bi 6s": 9, "Te 5s": 2, "the rest": 2}, "shares_within_0.3_eV_of_the_conduction_band_bottom_percent": {"Bi 6p": 67, "Te 5p": 12, "Te 5s": 10, "Cl 3p": 2, "Bi 6s": 1, "the rest": 8}, "shares_of_the_highest_filled_state_percent": {"Te 5p": 67, "Cl 3p": 12, "Bi 6s": 11, "Bi 6p": 7, "Te 5s": 1, "the rest": 2}, "shares_of_the_lowest_empty_state_percent": {"Bi 6p": 74, "Te 5s": 12, "Te 5p": 4, "Bi 6s": 1, "Cl 3p": 1, "the rest": 8}}, "structure": {"cell": {"a": 4.257, "c": 12.628}, "sites": [["Bi", "2b", "1/3", "2/3", 0], ["Te", "2b", "1/3", "2/3", 0.3619], ["Cl", "2a", 0, 0, 0.1324]], "relaxed_in": "r²SCAN+rVV10", "starting_structure": "a calculated one from the Materials Project"}, "ground_state": {"method": "r²SCAN+rVV10", "program": "our DFT code", "energy_above_hull_meV_per_atom": 0, "magnetic_order": "none"}, "notes_on_the_results": {"notes": ["Part of Bi 6p lies far down, among the s bands, which pull its lower mark down to −9.7 eV, and can pull its centre too, which comes out at −3.34 eV, so neither is given as a value."]}, "run_times": {"this_property": ["Our DFT code, r²SCAN+rVV10 single point with density of states (6 atoms, 147 k-points, 1,125-point k-mesh for the density of states): 13 s on 16 vCPUs (AMD EPYC)."]}}